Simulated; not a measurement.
{"subject": "Segregation of B to the coincidence interface of Cu(111) with Ta-terminated rock-salt TaN(111)", "series": ["Guests at the coincidence interface of Cu(111) with Ta-terminated rock-salt TaN(111), in which the guest changes", "B at the interfaces of Cu (fcc), in which the other material or the faces that meet changes"], "method": "Plane-wave PAW r²SCAN, at a cutoff of 510 eV, with no spin–orbit coupling, zero-point energy or entropy. The periodic cell has 154 sites and one guest for every 0.72 nm² of the interface, 9.1 Å from its images. Its size is fixed, and its second interface, whose atoms are held, is 14.6 Å away across the Cu. The learned potential PET-MAD proposed forms at the interface from 100 starts. r²SCAN relaxed 8 of those forms, mostly the likeliest to be lowest. The perfect crystal, in a cell of 108 sites, was searched likewise. The starts had the guest both on sites and in holes, and an atom that it replaces goes to the perfect crystal. A guest beside a vacancy wasn't tried, and a large one may lie lower there. Nor was it tried on the sites of the TaN or inside that, where it may lie lower. Relaxations ran to 0.015 eV/Å, looser than the program's default, on 6 k-points with a Gaussian smearing of 0.25 eV. Each energy is a single point on 33 k-points, at a smearing of 0.15 eV, with a search for lower electronic states, extrapolated to no smearing. In those the program solves a few k-points and interpolates to the rest, which isn't its default, and the search's trials take a coarser mesh. The other cells' meshes are about as dense. The other methods are such single points on r²SCAN's lowest structures, scaled to their own volume of Cu: PBEsol (480 eV, lengths × 0.9964) and RPBE (480 eV, lengths × 1.0269). Neighbours are an element's atoms up to 1.25 times as far as its nearest. A segregation energy is a form's energy less that of the guest's lowest form in the perfect crystal, so a negative one means that the interface binds it. Whether the guest would dissolve or precipitate isn't tested.", "known_errors": "In our tests on 6 cases at interfaces, twice the area moved the lowest segregation energy by 0.04 eV on average (8% of the mean size, and at most 0.11 eV), and the change in the work of separation by 0.07 eV on average (8% of the mean size, and at most 0.18 eV). Harder searches on other potentials found a form over 0.05 eV lower, in the bulk or at the interface, in none of 20 random cases, and on the faces in 4 of 20. None of those tests had a compound wire or SiO2. ", "lab_check": "Too few measurements could be compared to pass or fail our segregation energies at interfaces. Against the only one, a loosely measured enthalpy at Al's interface with Al₂O₃, r²SCAN bound the guest too weakly, by 57% of the measured size.", "clean_interface": {"method": "r²SCAN", "surface_cells_of_wire_and_partner": [13, 9], "angle_between_their_shortest_lattice_vectors_deg": 13.9, "wire_strain_percent": 0, "partner_principal_strains_percent": [-2.3, -2.3], "wire_thickness_A": 14.6, "partner_thickness_A": 10.1, "wire_atoms_in_a_full_layer": 13, "wire_atoms_added_at_the_interface": 0, "wires_outer_layers": [{"atoms": 13, "spacing_from_the_partners_first_layer_A": 2.23}], "pairs_across_the_interface": {"Cu-N": {"shortest_A": 3.46}, "Cu-Ta": {"shortest_A": 2.46, "within_3.62_A": {"pairs_per_nm2": 52.8, "mean_A": 2.85}}}, "work_of_separation_J_m2": 4.08, "work_of_parting_one_layer_within_the_wire_J_m2": 2.9, "partner": "Every layer of it has distorted, by 0.15 to 0.3 Å.", "found_by": "learned potentials' searches over translations and the number of the wire's atoms, with the lowest forms relaxed in r²SCAN. The orientation and termination were chosen, and the interface was kept sharp."}, "in_the_perfect_crystal": [{"form": "interstitial", "r²SCAN": {"nearest_site_of_the_clean_cell_A": 1.79, "guest_to_neighbours_A": {"Cu": [1.94, 1.94, 1.94, 1.94, 1.94, 1.94]}, "guest_Voronoi_volume_A3": 7.3, "largest_move_of_the_host_A": 0.15, "guest_Bader_charge_e": -0.24}}, {"form": "in place of Cu", "r²SCAN": {"site_without_the_guest": {"neighbours": "12 Cu at a mean 2.53 Å", "Voronoi_volume_A3": 11.4}, "guest_to_neighbours_A": {"Cu": [2.46, 2.46, 2.46, 2.46, 2.46, 2.46, 2.46, 2.46, 2.47, 2.47, 2.47, 2.47]}, "guest_Voronoi_volume_A3": 10.6, "largest_move_of_the_host_A": 0.07, "guest_Bader_charge_e": -0.37, "above_the_lowest_eV": 0.14}}], "at_the_interface": [{"form": "in place of Cu, 1.6 Å from the plane (the tightest site)", "such_places_per_nm2": 1.39, "r²SCAN": {"site_without_the_guest": {"neighbours": "9 Cu at a mean 2.43 Å and 1 Ta at a mean 2.46 Å", "Voronoi_volume_A3": 11.0}, "guest_to_neighbours_A": {"Cu": [2.15, 2.17, 2.18, 2.35, 2.38, 2.41, 2.43, 2.44, 2.6], "Ta": [2.26]}, "guest_Voronoi_volume_A3": 9.5, "largest_move_of_the_host_A": 0.23, "guest_Bader_charge_e": -0.53, "segregation_energy_eV": -1.81}}, {"form": "in place of Cu, 0.7 Å from the plane", "such_places_per_nm2": 1.39, "r²SCAN": {"site_without_the_guest": {"neighbours": "9 Cu at a mean 2.56 Å and 3 Ta at a mean 2.87 Å", "Voronoi_volume_A3": 12.5}, "guest_off_that_site_A": 0.68, "guest_to_neighbours_A": {"Cu": [2.07, 2.15, 2.3, 2.33, 2.45], "Ta": [2.31, 2.49, 2.5]}, "guest_Voronoi_volume_A3": 10.7, "largest_move_of_the_host_A": 0.38, "guest_Bader_charge_e": -0.8, "segregation_energy_eV": -1.29}}, {"form": "in place of Cu, 0.7 Å from the plane", "such_places_per_nm2": 1.39, "r²SCAN": {"site_without_the_guest": {"neighbours": "9 Cu at a mean 2.57 Å and 2 Ta at a mean 2.73 Å", "Voronoi_volume_A3": 12.6}, "guest_off_that_site_A": 0.69, "guest_to_neighbours_A": {"Cu": [2.08, 2.16, 2.22, 2.39, 2.47], "Ta": [2.33, 2.45, 2.5]}, "guest_Voronoi_volume_A3": 10.7, "largest_move_of_the_host_A": 0.38, "guest_Bader_charge_e": -0.8, "segregation_energy_eV": -1.23}}, {"form": "in place of Cu, 0.7 Å from the plane", "such_places_per_nm2": 1.39, "r²SCAN": {"site_without_the_guest": {"neighbours": "9 Cu at a mean 2.57 Å and 3 Ta at a mean 2.84 Å", "Voronoi_volume_A3": 12.5}, "guest_off_that_site_A": 0.66, "guest_to_neighbours_A": {"Cu": [2.14, 2.16, 2.2, 2.39, 2.49], "Ta": [2.37, 2.43, 2.52]}, "guest_Voronoi_volume_A3": 10.7, "largest_move_of_the_host_A": 0.42, "guest_Bader_charge_e": -0.8, "segregation_energy_eV": -1.19}}, {"form": "in place of Cu, 0.6 Å from the plane", "such_places_per_nm2": 1.39, "r²SCAN": {"site_without_the_guest": {"neighbours": "9 Cu at a mean 2.56 Å and 3 Ta at a mean 2.90 Å", "Voronoi_volume_A3": 12.6}, "guest_off_that_site_A": 0.84, "guest_to_neighbours_A": {"Cu": [2.05, 2.19, 2.2, 2.29], "Ta": [2.32, 2.43, 2.45]}, "guest_Voronoi_volume_A3": 10.9, "largest_move_of_the_host_A": 0.48, "guest_Bader_charge_e": -0.89, "segregation_energy_eV": -1.14}}, {"form": "interstitial, 0.4 Å from the plane", "such_places_per_nm2": 1.39, "r²SCAN": {"nearest_site_of_the_clean_cell_A": 1.04, "guest_to_neighbours_A": {"Cu": [1.93, 1.95, 2.09], "Ta": [2.25, 2.27, 2.31]}, "guest_Voronoi_volume_A3": 9.2, "largest_move_of_the_host_A": 0.93, "guest_Bader_charge_e": -0.83, "segregation_energy_eV": -1.1}}, {"form": "in place of Cu, 1.0 Å from the plane (the roomiest site)", "such_places_per_nm2": 1.39, "r²SCAN": {"site_without_the_guest": {"neighbours": "9 Cu at a mean 2.58 Å and 3 Ta at a mean 2.81 Å", "Voronoi_volume_A3": 12.8}, "guest_off_that_site_A": 0.53, "guest_to_neighbours_A": {"Cu": [2.14, 2.25, 2.34, 2.49, 2.67, 2.67], "Ta": [2.33, 2.5, 2.53]}, "guest_Voronoi_volume_A3": 11.4, "largest_move_of_the_host_A": 0.36, "guest_Bader_charge_e": -0.84, "segregation_energy_eV": -0.83}}], "lowest_form": {"segregation_energy_eV": {"r²SCAN": -1.81, "PBEsol": -1.78, "RPBE": -1.34}, "agreement": "The methods agree on the sign. In r²SCAN, PBEsol and RPBE the interface binds the guest. They span 0.47 eV, or 26% of the largest."}, "cohesion": {"method": "The cell is parted between its two materials by 13 Å of vacuum, with a dipole correction, and relaxed. The change in the work of separation is the guest's energy on the faces less that in its lowest form at the interface (Rice and Wang's measure), so a positive one strengthens it and a negative one embrittles it. This is ideal brittle parting, with no plasticity, and it matters only as far as the guest gathers there. r²SCAN relaxed 10 of the potential's forms on the faces. The two materials stay joined at the cell's second interface.", "lab_check": "This sort missed its lab check, of the sign of a guest's effect on adhesion. With the guest in the lowest form that counted on either face, r²SCAN (in some cases r²SCAN+rVV10) had the right sign in 12 of 13 cases where it lowers a measured adhesion, and in 6 of 11 where it raises one (3 of 11 before we found values on oxides' faces unsound, and stopped counting them). With the guest kept on the wire's face those were 9 of 13 and 9 of 11. Most of the measurements are loose, and a bare face can be far more reactive than a real one.", "doubts": ["Some of these results are doubtful; see the notes after them."], "with_the_guest_on_the_face_of_the_wire": {"form": "added, 0.5 Å beneath the outermost plane of the face of Cu", "r²SCAN": {"guest_to_neighbours_A": {"Cu": [1.9, 2.02, 2.04, 2.08, 2.09, 2.35]}, "guest_Voronoi_volume_A3": 8.6, "largest_move_of_the_host_A": 1.09, "guest_Bader_charge_e": -0.23, "change_in_work_function_eV": -0.18, "segregation_energy_eV": -0.34}, "change_in_work_of_separation_eV_per_guest": {"r²SCAN": 1.47, "PBEsol": 1.44, "RPBE": 1.14}}, "with_the_guest_on_the_face_of_the_other_material": {"form": "added, 1.4 Å beyond the outermost plane of the face of TaN", "r²SCAN": {"guest_to_neighbours_A": {"Ta": [2.15, 2.18, 2.18]}, "largest_move_of_the_host_A": 0.25, "guest_Bader_charge_e": -1.23, "change_in_work_function_eV": 0.11, "segregation_energy_eV": -1.78}}, "notes_on_the_results": {"doubts": ["The clean Cu parts more easily within itself, so this isn't where the joint would break, and its own atoms may also gain by staying on the other face."]}}, "structure": {"about": "The lowest form at the interface, relaxed in r²SCAN, in Å, from the guest outwards. The interface is normal to z.", "cell": [[8.849, 2.19, 0.0], [-6.321, 6.569, 0.0], [-0.134, -0.083, 24.787]], "atoms": "B 0.00 0.00 0.00; Cu -0.01 -1.39 -1.64; Cu -1.19 0.78 -1.64; Cu 1.27 0.73 -1.61; Ta 0.05 0.05 2.26; Cu -0.71 2.19 0.46; Cu -1.50 -1.79 0.49; Cu 2.34 -0.35 0.48; Cu 0.84 -2.23 0.50; Cu -2.34 0.46 0.52; Cu 1.66 1.93 0.50; Cu -2.60 -1.36 -1.61; Cu 2.57 -1.54 -1.61; Cu 0.14 3.03 -1.62; Cu -1.25 -0.69 -3.70; Cu 1.32 -0.70 -3.69; Cu 0.05 1.52 -3.69; Cu -1.20 -3.53 -1.53; Ta 2.22 -2.12 2.66; Ta -2.07 2.28 2.66; Cu -2.43 2.90 -1.53; Ta -2.94 -0.76 2.73; N -1.11 -1.08 3.80; Ta -0.85 -2.94 2.73; Cu 3.74 0.76 -1.52; Ta 0.86 2.99 2.72; Ta 3.02 0.78 2.72; Cu 1.29 -3.62 -1.58; Cu -3.76 0.80 -1.58; N -0.38 1.66 3.88; N 1.64 -0.44 3.88; Cu 2.60 2.97 -1.58; Cu -3.87 2.40 0.58; Cu 3.94 -2.30 0.55; Cu 0.05 -2.87 -3.67; Cu -2.49 1.49 -3.68; Cu 2.56 1.51 -3.66; Cu -4.79 0.06 0.59; Cu 4.90 0.02 0.56; N 0.93 -3.24 3.89; N -3.20 1.03 3.91; Cu -2.49 -2.88 -3.62; N 2.41 2.35 4.09; Cu -3.79 -0.68 -3.67; Cu 3.83 -0.69 -3.62; Cu -1.22 3.69 -3.63; Cu 2.58 -2.91 -3.67; Cu 1.33 3.72 -3.67; Cu 5.10 -1.42 -1.54; Ta -1.61 0.47 5.30; Ta 0.40 -1.64 5.30; Ta 1.13 1.09 5.35; Cu 0.05 0.04 -5.73; Ta -5.03 1.48 2.85; Ta 5.11 -1.40 2.75; N 3.84 -2.65 4.00; N 4.62 0.21 4.13; Cu -1.23 -2.16 -5.73; Ta -2.38 -2.30 5.32; Cu -2.50 0.04 -5.75; Cu -1.23 2.24 -5.73; Cu 1.32 -2.16 -5.75; Cu 2.59 0.05 -5.72; Cu 1.32 2.25 -5.74; Ta -0.94 3.27 5.36; Ta 3.24 -1.06 5.36; Cu -5.01 1.51 -3.69; Cu -6.36 2.07 0.59; Cu 6.44 -2.03 0.56; N -0.11 -0.12 6.84; Ta -4.58 -0.13 5.17; Ta -3.79 2.68 5.32; N 0.90 2.99 6.44; N 3.02 0.78 6.45; Cu 3.84 -2.15 -5.72; Cu -3.75 2.23 -5.78; N -3.08 -0.68 6.62; N -0.81 -3.05 6.65; N -2.23 2.07 6.77; N 1.98 -2.31 6.78; Cu -5.02 0.05 -5.78; Cu 5.10 0.04 -5.71; Cu 0.04 -1.43 -7.77; Cu -1.23 0.79 -7.78; Cu 1.34 0.78 -7.77; Ta -0.37 1.74 7.89; Ta 1.73 -0.44 7.90; N 6.71 -1.96 4.13; Ta -1.45 -1.38 7.89; N 5.11 -1.41 6.36; Cu -2.50 -1.43 -7.80; Cu 2.60 -1.42 -7.79; Cu 0.05 2.99 -7.79; Ta 2.35 2.26 7.88; N -5.11 1.41 6.68; Ta -6.63 2.02 5.18; Cu -1.23 -3.62 -7.83; Cu -2.48 2.99 -7.84; Cu 3.87 0.77 -7.82; Cu -3.74 0.78 -7.89; Cu 1.31 -3.60 -7.88; Cu 2.58 2.97 -7.87; Cu -6.27 2.24 -5.78; Cu 6.36 -2.14 -5.71; Ta -3.47 0.86 8.07; Ta 0.72 -3.50 8.08; Ta 4.55 0.08 7.88; Ta 3.86 -2.61 7.85; N -1.68 0.42 9.19; N 0.37 -1.69 9.19; Cu 5.11 -1.41 -7.80; N 1.12 1.09 9.35; Cu 1.32 -0.73 -9.76; Cu -1.25 -0.66 -9.78; Cu 0.09 1.54 -9.76; N -0.95 3.26 9.30; N 3.24 -1.05 9.30; N -2.61 -2.54 9.32; N -3.78 2.69 9.16; Cu -0.04 -2.91 -9.90; Cu 2.66 1.44 -9.89; Cu -2.45 1.60 -9.92; N -4.78 -0.41 9.22; Ta 6.57 -2.04 7.89; Cu -2.50 -2.87 -9.92; Cu -1.19 3.73 -9.91; Cu 3.87 -0.71 -9.91; Cu -3.69 -0.67 -9.99; Cu 2.54 -2.84 -9.98; Ta -0.13 -0.13 10.68; Cu 1.32 3.65 -9.98; Ta 0.76 2.86 10.57; Ta -3.04 -0.80 10.52; Ta 2.86 0.69 10.58; Ta -0.85 -3.01 10.54; Ta -2.25 2.05 10.56; Ta 2.02 -2.31 10.56; Cu -5.00 1.50 -10.00; Cu 0.07 0.07 -11.63; N -6.91 1.80 9.22; Ta 4.96 -1.56 10.46; Ta -5.12 1.39 10.43; Cu 2.49 -0.36 -11.97; Cu 0.93 -2.21 -12.00; Cu -1.49 -1.86 -12.01; Cu 1.60 1.94 -11.98; Cu -0.82 2.35 -12.00; Cu -2.34 0.40 -12.03; Cu -3.82 2.36 -12.11; Cu 3.94 -2.29 -12.08; Cu -4.83 0.04 -12.13; Cu 4.95 0.03 -12.11; Cu -6.33 2.09 -12.13; Cu 6.47 -2.00 -12.10"}, "run_times": ["relaxations with the learned potential PET-MAD, which propose the guest's sites, 4 runs (108 to 154 atoms): 211 to 648 s each on 16 vCPUs (AMD EPYC, Intel Xeon).", "r²SCAN relaxation, 5 runs (108 to 109 atoms): 95 to 497 s each on 8 vCPUs (AMD EPYC, Intel Xeon).", "r²SCAN single point, with a search for lower electronic states, in the DFT code, 3 runs (108 to 154 atoms): 36 to 99 s each on one H200.", "r²SCAN single point, with a search for lower electronic states, in the DFT code, 2 runs (108 to 109 atoms): 643 to 900 s each on 16 vCPUs (AMD EPYC 9755, Intel Xeon).", "PBEsol stresses of the perfect crystal, for its lattice, in the DFT code (1 atoms): 4 s on 16 vCPUs (AMD EPYC).", "PBEsol single point, with a search for lower electronic states, in the DFT code, 5 runs (109 to 155 atoms): 286 to 1,993 s each on 16 vCPUs (AMD EPYC, AMD EPYC 9755, Intel Xeon).", "PBEsol single point, with a search for lower electronic states, in the DFT code, 2 runs (108 to 154 atoms): 22 to 44 s each on one H200.", "RPBE stresses of the perfect crystal, for its lattice, in the DFT code (1 atoms): 5 s on 16 vCPUs (AMD EPYC).", "RPBE single point, with a search for lower electronic states, in the DFT code, 2 runs (109 to 154 atoms): 527 to 667 s each on 16 vCPUs (AMD EPYC, Intel Xeon).", "RPBE single point, with a search for lower electronic states, in the DFT code, 5 runs (108 to 155 atoms): 30 to 56 s each on one H100.", "r²SCAN relaxation, in which at least one calculation stopped for want of memory: 222 s on 8 vCPUs (AMD EPYC).", "r²SCAN relaxation, 10 runs (154 to 155 atoms): 307 to 1,318 s each on 16 vCPUs (AMD EPYC, Intel Xeon, Intel Xeon 6975P-C, Intel Xeon Platinum 8488C).", "r²SCAN relaxation, 16 runs (154 to 155 atoms): 21 to 59 s each on one H100.", "r²SCAN single point, with a search for lower electronic states, in the DFT code, 11 runs (154 to 155 atoms): 63 to 119 s each on one H100.", "PBEsol single point, with a search for lower electronic states, in the DFT code (154 atoms): 41 s on one H100.", "r²SCAN relaxation (154 atoms): 34 s on one H200.", "RPBE single point, with a search for lower electronic states, in the DFT code, in which at least one calculation stopped for want of memory, 3 runs: 197 to 321 s each on 16 vCPUs (AMD EPYC 9755, Intel Xeon, Intel Xeon 6975P-C).", "RPBE single point, with a search for lower electronic states, in the DFT code (154 atoms): 50 s on one H200."]}